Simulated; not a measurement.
{"series": "Loss of NiPr2 from Sc(NiPr2)Z2 as a radical, in the gas", "what_changes": "the ligand Z, which stays", "about": "These values are gathered from the members' own records, and the series may have further members that aren't given here. A pair of members is compared in the methods that have both. The methods disagree on it if two put it in opposite orders, each by more than any stated margin, and it's otherwise too close to tell if one is within that margin. Signs are counted likewise. A percentage is null where the mean size is within the margin. Agreement between methods doesn't show that they're right.", "quantities": [{"quantity": "the reaction's enthalpy at 298 K, in kJ/mol", "methods_and_checks": ["Single points, in Gaussian bases, on PBE0-D3(BJ) structures, with shared vibrational and spin–orbit terms. CCSD(T) is in a triple-zeta basis, with MP2's correction to quadruple zeta. A member may never have been made. The check that follows covers only the members that are marked as within it. On 30 measured transition metals' bond enthalpies (nearly all to F, Cl or methyl, and none of them to Zr or Hf), ωB97M-V is off by a mean of 18 kJ/mol (4.8%), and passes the marks that were set beforehand."], "members": [{"member": "ScCp2(NiPr2) (Z = Cp)", "ωB97M-V": 296.9, "PBE0-D3(BJ)": 284.8, "r²SCAN-D4": 280.9, "ωB97M(2)": 313.5, "CCSD(T)": 320.6}, {"member": "ScCl2(NiPr2) (Z = Cl)", "note": "ωB97M-V's reaction energy is 30 kJ/mol below CCSD(T)'s 413 (both electronic), so the main value is unsure.", "ωB97M-V": 376.1, "PBE0-D3(BJ)": 373.7, "r²SCAN-D4": 367.1, "ωB97M(2)": 390.8, "CCSD(T)": 405.8}, {"member": "Sc(NiPr2)3 (Z = NiPr2, diisopropylamido)", "ωB97M-V": 380.8, "PBE0-D3(BJ)": 363.0, "r²SCAN-D4": 350.7, "ωB97M(2)": 383.5}], "agreement": {"margin": 4.0, "all methods": {"on_each_member's_sign": {"agree": 3, "disagree": 0}, "on_each_pair's_order": {"agree": 2, "disagree": 1}}, "PBE0-D3(BJ) against ωB97M-V": {"on_each_member's_sign": {"agree": 3, "disagree": 0}, "on_each_pair's_order": {"agree": 2, "disagree": 1}, "mean_difference": -10.8, "mean_absolute_difference_as_percent_of_the_mean_size": 3.1, "mean_absolute_difference_in_changes_between_members_as_percent_of_their_mean_size": 18.4}, "r²SCAN-D4 against ωB97M-V": {"on_each_member's_sign": {"agree": 3, "disagree": 0}, "on_each_pair's_order": {"agree": 2, "disagree": 1}, "mean_difference": -18.4, "mean_absolute_difference_as_percent_of_the_mean_size": 5.2, "mean_absolute_difference_in_changes_between_members_as_percent_of_their_mean_size": 25.1}, "ωB97M(2) against ωB97M-V": {"on_each_member's_sign": {"agree": 3, "disagree": 0}, "on_each_pair's_order": {"agree": 2, "disagree": 1}, "mean_difference": 11.3, "mean_absolute_difference_as_percent_of_the_mean_size": 3.2, "mean_absolute_difference_in_changes_between_members_as_percent_of_their_mean_size": 16.6}, "CCSD(T) against ωB97M-V": {"on_each_member's_sign": {"agree": 2, "disagree": 0}, "on_each_pair's_order": {"agree": 1, "disagree": 0}, "mean_difference": 26.7, "mean_absolute_difference_as_percent_of_the_mean_size": 7.9, "mean_absolute_difference_in_changes_between_members_as_percent_of_their_mean_size": 7.6}}}, {"quantity": "the length of the bond that breaks, in Å", "methods_and_checks": ["Relaxed in PBE0-D3(BJ), in the DFT code. On 33 measured gas-phase bond lengths, PBE0-D3(BJ) is off by a mean of 0.009 Å (0.5%), and passes the marks that were set beforehand."], "members": [{"member": "ScCp2(NiPr2) (Z = Cp)", "PBE0-D3(BJ)": 2.035}, {"member": "ScCl2(NiPr2) (Z = Cl)", "PBE0-D3(BJ)": 1.945}, {"member": "Sc(NiPr2)3 (Z = NiPr2, diisopropylamido)", "PBE0-D3(BJ)": 2.035}]}]}